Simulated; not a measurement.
{"formula": "Ti3GeN", "space_group": "Cmcm", "property": "electric field gradients and quadrupole couplings", "method": {"name": "r²SCAN", "program": "dft", "known_error": "In our tests on 74 crystals, 83 quadrupole couplings of various elements lay typically 10% from the measured ones, and within 25% four times in five, though small ones can be far off."}, "notes": ["The gradients are for atoms at rest. Vzz is the tensor's principal value of largest size. A coupling is the size of eQVzz/h, for the isotope's tabulated quadrupole moment Q (Stone, IAEA, INDC(NDS)-0833, 2021). A site's number counts its element's sites in the structure's order."], "caution": "Some of these results are doubtful; see the notes after them.", "structure": {"cell": {"a": 3.17, "b": 10.455, "c": 8.065}, "sites": [["Ti", "4c", 0, 0.049, 0.25], ["Ti", "8f", 0, 0.373, 0.0479], ["Ge", "4c", 0, 0.7459, 0.25], ["N", "4a", 0, 0, 0]], "relaxed_in": "r²SCAN", "starting_structure": "a calculated one, made by putting other elements into a structure from the Materials Project or the Crystallography Open Database and relaxing it with the learned potential PET-OMat"}, "values": {"sites": {"Ti1": {"Vzz_1e21_V_per_m2": 6.41, "asymmetry": 0.51, "isotope": "49Ti", "quadrupole_coupling_size_MHz": 38.3, "highest_NQR_line_MHz": 7.98}, "Ti2": {"Vzz_1e21_V_per_m2": 1.56, "asymmetry": 0.19, "isotope": "49Ti", "quadrupole_coupling_size_MHz": 9.3, "highest_NQR_line_MHz": 1.99}, "Ge": {"Vzz_1e21_V_per_m2": 6.48, "asymmetry": 0.58, "isotope": "73Ge", "quadrupole_coupling_size_MHz": 30.7, "highest_NQR_line_MHz": 4.97}, "N": {"Vzz_1e21_V_per_m2": 0.82, "asymmetry": 0.78, "Vzz_axis": "along a", "isotope": "14N", "quadrupole_coupling_size_MHz": 0.406, "highest_NQR_line_MHz": 0.384}}}, "ground_state": {"method": "r²SCAN", "program": "dft", "energy_above_hull_meV_per_atom": 0, "magnetic_order": "none"}, "notes_on_the_results": {"notes": ["By Löwdin's projections, N's p orbital along the axis of Vzz holds 1.40 electrons, and the two across it 1.43 each on average. These counts move charge from anions to cations, so they compare only between sites with like neighbours, and to about 0.03 electron. In our tests an imbalance of under 0.2 electron followed the gradient poorly.", "At Ti1, Ti2 and Ge, a coarser mesh of k-points may change the gradient by up to a quarter, or by 0.04 × 10²¹ V/m² where it is small."]}, "run_times": {"this_property": ["r²SCAN single point with electric field gradients, 2 runs (10 atoms): 11 s (1,500 k-points) and 12 s (3,024 k-points) on 16 vCPUs (AMD EPYC).", "r²SCAN single point (10 atoms, 648 k-points): 28 s on 4 vCPUs (AMD EPYC).", "Together these used 8.0 vCPU-minutes."]}}